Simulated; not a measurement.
{"formula": "ZrFe4As2", "space_group": "P4_2/mnm", "property": "magnetic ground state among collinear orders", "method": {"name": "r²SCAN", "program": "dft", "known_error": "On metals of V to Ni other than oxides and halides in our tests, it told rightly whether a magnet has a net moment or is an antiferromagnet in 82 of 96, made strong magnets' net moments 14% too large on average, and gave moments to 13 of 22 that have no magnetic order. Its competing phases and elements may have used any of our builds. Put on one zero, their energies agreed within 0.13 meV per atom in nine of ten, but about one magnetic run in fifty ended in another state."}, "notes": ["The moments are spins alone, and a site's is that within a sphere whose radius is about 0.4 of its atom's shortest bond.", "Moments that are too large can reverse the polarisation's sign, as they do in iron.", "r²SCAN puts the magnetic metals Cr, Fe and Co too low in energy beside many of their compounds, so one that has been made can seem unstable, most of all where that element is among its competing phases.", "In our tests r²SCAN made most magnetic metals' net moments too large, a few by over half. A weak moment can be several times too large, and even a large one may not be real."], "caution": "Some of these results are doubtful; see the notes after them.", "structure": {"cell": {"a": 7.187, "c": 3.824}, "sites": [["Zr", "2a", 0, 0, 0], ["Fe", "8i", 0.1499, 0.5935, 0], ["As", "4f", 0.2906, 0.2906, 0]], "relaxed_in": "r²SCAN", "starting_structure": "a calculated one, made by putting other elements into a structure from the Materials Project or the Crystallography Open Database and relaxing it with the learned potential PET-OMat"}, "values": {"magnetic_order": "ferromagnetic", "kind_of_order_is_decided_in_this_method": true, "net_moment_μB_per_formula_unit": 9.85, "magnetisation_T": 1.16, "site_moments_μB": {"Zr": -0.21, "Fe": 2.63}, "spin_polarisation_at_fermi_level_percent": -52, "list_of_orders": [{"order": "parallel spins", "energy_meV_per_magnetic_atom": 0}, {"order": "spins opposed in none of the Fe–Fe pairs at 2.54 Å, none at 2.61 Å, half at 2.62 Å and all at 4.51 Å", "energy_meV_per_magnetic_atom": 65}, {"order": "spins opposed in none of the Fe–Fe pairs at 2.54 Å, half at 2.61 Å, none at 2.62 Å and half at 4.51 Å", "energy_meV_per_magnetic_atom": 75}, {"order": "spins opposed in none of the Fe–Fe pairs at 2.54 Å, none at 2.61 Å, half at 2.62 Å and none at 4.51 Å", "energy_meV_per_magnetic_atom": 81}, {"order": "spins opposed in all of the Fe–Fe pairs at 2.54 Å, none at 2.61 Å, half at 2.62 Å and none at 4.51 Å", "energy_meV_per_magnetic_atom": 113}]}, "ground_state": {"method": "r²SCAN", "program": "dft", "energy_above_hull_meV_per_atom": 71}, "notes_on_the_results": {"notes": ["By their coarse meshes of k-points, the list's energies can be several meV off.", "The polarisation is averaged over about 0.1 eV, and is negative since it favours the minority spin.", "This is the lowest state found from 19 collinear starts. The list's distances and energies, per Fe, are from rougher runs with fewer k-points, on the structure relaxed from parallel spins. With the two compared states relaxed and with the full k-points, the best other state lies 53 meV per Fe higher. The list leaves out further states, from +93 up."]}}